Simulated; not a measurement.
{"formula": "Nb2PtN", "space_group": "Cmcm", "property": "electric field gradients and quadrupole couplings", "method": {"name": "r²SCAN", "program": "dft", "known_error": "In our tests on 74 crystals, 83 quadrupole couplings of various elements lay typically 10% from the measured ones, and within 25% four times in five, though small ones can be far off."}, "notes": ["The gradients are for atoms at rest. Vzz is the tensor's principal value of largest size. A coupling is the size of eQVzz/h, for the isotope's tabulated quadrupole moment Q (Stone, IAEA, INDC(NDS)-0833, 2021). A site's number counts its element's sites in the structure's order.", "Spin–orbit coupling is left out, which can move the gradients at and beside Pt. In our tests it moved some heavy elements' by next to nothing, and Bi's in Bi₂Se₃ by over half."], "caution": "Some of these results are doubtful; see the notes after them.", "structure": {"cell": {"a": 2.898, "b": 17.224, "c": 4.368}, "sites": [["Nb", "4c", 0, 0.1041, 0.25], ["Nb", "4c", 0, 0.2963, 0.25], ["Pt", "4c", 0, 0.4533, 0.25], ["N", "4c", 0, 0.6997, 0.25]], "relaxed_in": "r²SCAN", "starting_structure": "a calculated one from the Alexandria database"}, "values": {"sites": {"Nb1": {"Vzz_1e21_V_per_m2": 2.47, "asymmetry": 0.3, "Vzz_axis": "along b", "isotope": "93Nb", "quadrupole_coupling_size_MHz": 19.1, "highest_NQR_line_MHz": 3.16}, "Nb2": {"Vzz_1e21_V_per_m2": -3.01, "asymmetry": 0.93, "Vzz_axis": "along b", "isotope": "93Nb", "quadrupole_coupling_size_MHz": 23.3, "highest_NQR_line_MHz": 3.59}, "Pt": {"Vzz_1e21_V_per_m2": null}, "N": {"Vzz_1e21_V_per_m2": -0.71, "asymmetry": 0.05, "isotope": "14N", "quadrupole_coupling_size_MHz": 0.351, "highest_NQR_line_MHz": 0.268}}}, "ground_state": {"method": "r²SCAN", "program": "dft", "energy_above_hull_meV_per_atom": 49, "magnetic_order": "none"}, "notes_on_the_results": {"notes": ["In 10²¹ V/m², Vzz comes out as +22.0 (asymmetry 0.07) at Pt. That isn't given as a value, since it's what is left of large parts that cancel, on which our codes have disagreed.", "By Löwdin's projections, Nb1's d orbitals hold 4.17 electrons, and dxy + dx²−y² − (dxz + dyz)/2 − dz² is +0.20, with z along the axis of Vzz; Nb2's d orbitals hold 4.04 electrons, and dxy + dx²−y² − (dxz + dyz)/2 − dz² is −0.03, with z along the axis of Vzz. These counts move charge from anions to cations, so they compare only between sites with like neighbours, and to about 0.03 electron. A positive imbalance makes Vzz more positive, but uneven p orbitals, which aren't counted, often outweigh it.", "At N, a coarser mesh of k-points may change the gradient by up to a quarter, or by 0.04 × 10²¹ V/m² where it is small.", "Where the asymmetry is near 1, Vzz's sign and axis say little."]}, "run_times": {"this_property": ["r²SCAN single point with electric field gradients, 2 runs (8 atoms): 13 s (1,980 k-points) and 19 s (3,600 k-points) on 16 vCPUs (AMD EPYC).", "r²SCAN single point (8 atoms, 960 k-points): 36 s on 4 vCPUs (AMD EPYC).", "Together these used 11 vCPU-minutes."]}}